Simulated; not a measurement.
{"formula": "BiSc3(BO3)4", "space_group": "R32", "property": "electric field gradients and quadrupole couplings", "method": {"name": "r²SCAN", "program": "dft", "known_error": "In our tests on 74 crystals, 83 quadrupole couplings of various elements lay typically 10% from the measured ones, and within 25% four times in five, though small ones can be far off."}, "notes": ["The gradients are for atoms at rest. Vzz is the tensor's principal value of largest size. A coupling is the size of eQVzz/h, for the isotope's tabulated quadrupole moment Q (Stone, IAEA, INDC(NDS)-0833, 2021, and for Bi arXiv:2503.19488). A site's number counts its element's sites in the structure's order. The gradients are calculated with harder PAW data than usual, which can change the gradients at elements other than Bi by about a tenth.", "Spin–orbit coupling is left out, which can move the gradients at and beside Bi. In our tests it moved some heavy elements' by next to nothing, and Bi's in Bi₂Se₃ by over half.", "The remaining notes are on the crystal's structure and ground state.", "With spin–orbit coupling a gap in r²SCAN is usually too narrow, so it needn't be nearer the real one than the gap without."], "caution": "Some of these results are doubtful; see the notes after them.", "values": {"sites": {"Bi": {"Vzz_1e21_V_per_m2": -12.5, "asymmetry": 0.0, "Vzz_axis": "along c", "isotope": "209Bi", "quadrupole_coupling_size_MHz": 128, "highest_NQR_line_MHz": 21.3}, "Sc": {"Vzz_1e21_V_per_m2": -1.8, "asymmetry": 0.04, "isotope": "45Sc", "quadrupole_coupling_size_MHz": 9.56, "highest_NQR_line_MHz": 2.05}, "B1": {"Vzz_1e21_V_per_m2": 3.26, "asymmetry": 0.0, "isotope": "11B", "quadrupole_coupling_size_MHz": 3.2, "highest_NQR_line_MHz": 1.6}, "B2": {"Vzz_1e21_V_per_m2": 3.2, "asymmetry": 0.02, "isotope": "11B", "quadrupole_coupling_size_MHz": 3.14, "highest_NQR_line_MHz": 1.57}, "O1": {"Vzz_1e21_V_per_m2": -5.44, "asymmetry": 0.88, "isotope": "17O", "quadrupole_coupling_size_MHz": 3.37, "highest_NQR_line_MHz": 0.908}, "O2": {"Vzz_1e21_V_per_m2": -6.08, "asymmetry": 0.82, "isotope": "17O", "quadrupole_coupling_size_MHz": 3.76, "highest_NQR_line_MHz": 1.02}, "O3": {"Vzz_1e21_V_per_m2": -5.87, "asymmetry": 0.76, "isotope": "17O", "quadrupole_coupling_size_MHz": 3.63, "highest_NQR_line_MHz": 1.0}}}, "structure": {"cell": {"a": 9.813, "c": 7.91}, "sites": [["Bi", "3a", 0, 0, 0], ["Sc", "9d", 0.5478, 0, 0], ["B", "3b", 0, 0, 0.5], ["B", "9e", 0.4525, 0, 0.5], ["O", "9e", 0.5921, 0, 0.5], ["O", "9e", 0.8597, 0, 0.5], ["O", "18f", 0.019, 0.2108, 0.179]], "relaxed_in": "r²SCAN", "starting_structure": "a calculated one from the Alexandria database"}, "ground_state": {"method": "r²SCAN", "program": "dft", "energy_above_hull_meV_per_atom": 0, "magnetic_order": "none"}, "notes_on_the_results": {"notes": ["By Löwdin's projections, Bi's p orbital along the axis of Vzz holds 0.50 electrons, and the two across it 0.44 each on average. These counts move charge from anions to cations, so they compare only between sites with like neighbours, and to about 0.03 electron. In our tests an imbalance of under 0.2 electron followed the gradient poorly.", "Where the asymmetry is near 1, Vzz's sign and axis say little.", "The remaining notes are on the crystal's structure and ground state.", "Without spin–orbit coupling, a wide gap in r²SCAN of an oxide of Bi is typically within about 10% of the measured edge of absorption."]}, "run_times": {"this_property": ["r²SCAN single point with electric field gradients (20 atoms, 176 k-points, 800 eV cutoff): 34 s on 4 vCPUs (AMD EPYC).", "r²SCAN single point (20 atoms, 176 k-points): 21 s on 4 vCPUs (AMD EPYC).", "Together these used 3.7 vCPU-minutes."]}}